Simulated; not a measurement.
{"formula": "KCaF3", "space_group": "Pnma", "property": "lattice thermal conductivity", "of": {"temperature_K": 600}, "method": {"name": "the phonons' Boltzmann equation with three-phonon, four-phonon and isotope scattering, and wave-like tunnelling between branches, on forces from r²SCAN", "program": "The DFT code, phono3py 4.13 and FourPhonon 1.3, with our own scripts for the force constants", "known_error": "In our tests near 300 K, some in PBEsol, crystals that were too anharmonic for this method or had imaginary modes came out at 0.3 to 4 times the measured value."}, "notes": ["The crystal is taken as perfectly ordered, and any mixing of its elements on one kind of site, as in a solid solution, would usually lower the conductivity, and greatly if their masses differ widely.", "An element's sites are numbered in the order in which the structure lists them.", "Wavevectors q are in the reciprocal axes of the conventional cell.", "The remaining notes are on the crystal's structure and ground state.", "The gap of a halide in r²SCAN is typically 25 to 35% too narrow, by our tests."], "caution": "Some of these results are doubtful; see the notes after them.", "structure": {"cell": {"a": 6.227, "b": 8.693, "c": 6.114}, "sites": [["K", "4c", 0.0423, 0.25, 0.489], ["Ca", "4a", 0, 0, 0], ["F", "4c", 0.4718, 0.25, 0.5835], ["F", "8d", 0.2098, 0.5445, 0.7083]], "relaxed_in": "r²SCAN", "starting_structure": "a calculated one from the Materials Project"}, "values": {"conductivity_W_per_m_K": null}, "ground_state": {"method": "r²SCAN", "program": "dft", "energy_above_hull_meV_per_atom": 1, "magnetic_order": "none"}, "notes_on_the_results": {"notes": ["The conductivity isn't settled, since in displacements as large as thermal motion's at 600 K the cubic forces are 33.6% of the harmonic ones, and we trust force constants of the lattice at rest only up to 30%. The fitted force constants give no imaginary phonon.", "Its phonons' widths are on average 33.0% of their frequencies, counting none as over 100%, where we trust this perturbation theory only up to 8%. Without four-phonon scattering, whose calculated rates are unsure once they are so high, the mean width would be 9.7%. The solution itself came to 1.03 W/(m K), as a mean over directions. That and the figures below may be far off, and count as no values. In our tests, crystals that were too anharmonic mostly came out at 0.4 to 0.9 times their measured conductivities, but CuI at 4 times. The force constants were fitted to the forces in 70 randomly displaced supercells, with Born charges found by perturbation theory with r²SCAN.", "By direction, the solution came to 1.00 W/(m K) along a, 1.03 along b and 1.06 along c.", "The heat capacity is 2.44 MJ/(m³ K). In displacements as large as classical thermal motion's, the cubic forces are 34% of the harmonic ones. The strongest bonds set that figure, which says little of a loosely held atom. Over all the modes, most of which carry little heat, the phonons' widths are on average 33.0% of their frequencies, and would be 9.7% without four-phonon scattering. Four-phonon collisions make 34% of the scattering of those that carry the heat.", "Half of the heat is carried by phonons below 232 cm⁻¹, and nine tenths below 330, in a spectrum that reaches 484. Half is carried by free paths of over 0.65 nm, in modes that hold 4.8% of the heat capacity. Half is carried by phonons that are faster than 2.7 km/s, and half by those that live longer than 0.20 ps. These medians follow whichever modes still carry the heat, so more scattering can raise them.", "By frequency, in steps of 50 cm⁻¹ from zero, the shares of the heat are 23, 6, 6, 8, 13, 21, 16 and 3%, with 4% above 400. By branch, counted from the lowest at each wavevector, the first 6 carry 13, 9, 5, 0, 0 and 0%, and the other 54 together 73%.", "These are the 8 modes with the largest shares of the heat on this mesh of 315 wavevectors, each with its number of equivalent wavevectors, its frequency, speed and lifetime, and their joint share: branch 1 at q = (1/7, 0, 0), ×2, 22 cm⁻¹, 2.9 km/s, 5.2 ps, 1.9%; branch 1 at q = (0, 0, 1/9), ×2, 16 cm⁻¹, 2.6 km/s, 8.0 ps, 1.7%; branch 1 at q = (1/7, 0, 1/9), ×4, 25 cm⁻¹, 2.5 km/s, 3.8 ps, 1.6%; branch 3 at q = (1/7, 0, 0), ×2, 42 cm⁻¹, 5.2 km/s, 1.2 ps, 1.4%; branch 2 at q = (0, 1/5, 0), ×2, 22 cm⁻¹, 2.9 km/s, 3.8 ps, 1.4%; branch 1 at q = (1/7, 1/5, 1/9), ×8, 32 cm⁻¹, 2.5 km/s, 1.7 ps, 1.4%; branch 2 at q = (1/7, 0, 1/9), ×4, 27 cm⁻¹, 2.6 km/s, 2.3 ps, 1.1%; branch 2 at q = (0, 0, 1/9), ×2, 20 cm⁻¹, 3.2 km/s, 3.3 ps, 1.1%. The modes nearest Γ also stand for the longer waves that the mesh misses, so their shares, and those of the lowest frequencies, depend on the mesh. The four-phonon rates are sampled at random, so the lifetime and share of a mode that is scattered mostly that way can be far off.", "It would be 31% higher without four-phonon scattering, the same with one isotope of each element, and the same by relaxation times, which treat every collision as resisting the flow. Tunnelling between modes gives 65% of it, or 0.67 W/(m K), which is left out of the shares of the heat above. Our own correction for the longest sound waves, which phono3py's mesh samples poorly, gives 3% of the conductivity. In grains of 100 nm, whose walls scatter every phonon, it is 1.02 W/(m K), or 99% as much. That includes 0.67 W/(m K) of tunnelling, which was calculated again with the walls' scattering added to the modes' widths. Of the heat in those grains, tunnelling aside, half is carried below 235 cm⁻¹ and nine tenths below 330, and the lowest three branches carry 25%. With tunnelling, the conductivity within such a grain is 0.99 W/(m K) along a, 1.02 along b and 1.05 along c. Tunnelling isn't calculated again for the mean values without four-phonon scattering and with one isotope of each element, but is held at 0.67 W/(m K).", "By the fitted force constants, the lowest optical mode at Γ is 63 cm⁻¹, with 89% of its kinetic energy on F (81% on F2) and 11% on K; and the lowest mode of the waves that double the cell, at q = (0, 1/2, 0), is 47 cm⁻¹, moving the atoms mostly along c, with 45% of its kinetic energy on F (36% on F2), 28% on K and 26% on Ca. A mode can be low because its atoms are heavy, so these shares needn't show which atom is held most loosely.", "At 600 K its phonons are strongly damped. Heat then also shifts their frequencies, which is left out, and can change the value by a third or more.", "A separate calculation of its harmonic spectrum, by frozen waves, found no imaginary mode at its own wavevectors.", "The remaining notes are on the crystal's structure and ground state.", "The crystal's relaxation began in space group P2_1/m with 20 atoms in the primitive cell, and ended within 0.03 Å of the higher symmetry of space group Pnma.", "Learned potentials relaxed some other structures of this formula and put them higher, and DFT didn't calculate them, so one may still be lower."]}, "run_times": {"this_property": ["Drawing of randomly displaced supercells: 2 s on 4 vCPUs (AMD EPYC).", "r²SCAN single point, 52 runs: from 8 s (100 atoms, 2 k-points) to 23 s (100 atoms, 6 k-points) on 16 vCPUs (AMD EPYC), summing to 11 min.", "r²SCAN single point, 22 runs: from 15 s to 25 s (both of those: 60 atoms, 4 k-points) on 4 vCPUs (AMD EPYC), summing to 7.5 min.", "r²SCAN DFPT permittivity and Born charges with their ground state (20 atoms, 36 k-points, further k-points of its own for the field's response): 17 s on 16 vCPUs (AMD EPYC).", "phono3py and FourPhonon, phonon Boltzmann transport with three-phonon scattering and randomly sampled four-phonon processes, after a fit of force constants to given forces (20 atoms, 315 three-phonon q-points): 7.0 min on 16 vCPUs (AMD EPYC).", "Together these used 5.4 vCPU-hours."]}}